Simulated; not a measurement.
{"formula": "CsRbRe2O8", "space_group": "R-3m", "property": "refractive index and optical absorption", "method": {"name": "r²SCAN by independent particles, moved to HSE06's gap, without excitons, local fields, phonons or spin–orbit coupling", "program": "dft", "known_error": "In our tests on 54 crystals with direct gaps over 1.2 eV, it missed the refractive index measured below the gap by 3% on average, while Abbe numbers were about a quarter too high, and absorption near the edge was often only half the measured."}, "notes": ["If p, d or f levels of Re form a band edge, spin–orbit coupling mixes them, which can brighten a weak or forbidden transition, though not one that parity forbids.", "The onsets share the error of HSE06's gap. In our tests on 35 oxides of early transition metals to which it gave over 4 eV, HSE06's gap was always wider than the measured one, mostly an edge of absorption, by 1.0 eV on average.", "Coordinates of k are in the reciprocal axes of the conventional cell.", "The remaining notes are on the crystal's structure and ground state.", "The gap in r²SCAN is typically 20 to 30% too narrow, by our tests."], "values": {"refractive_index_at_long_wavelengths": 1.77, "electronic_permittivity": 3.13, "refractive_index_at_589_nm": 1.8, "birefringence_at_long_wavelengths": 0.008, "birefringence_at_589_nm": 0.009, "abbe_number": 34, "onset_of_direct_absorption_at_1_per_μm_eV": 6.09, "onset_above_band_gap_eV": 0.12, "onset_of_direct_absorption_at_10_per_μm_eV": 6.09, "direct_absorption_at_589_nm_per_μm": 0, "efficiency_of_an_ideal_solar_cell_0.5_μm_thick_by_direct_absorption_percent": 0.0}, "structure": {"cell": {"a": 6.234, "c": 21.592}, "sites": [["Cs", "3a", 0, 0, 0], ["Rb", "3b", 0, 0, 0.5], ["Re", "6c", 0, 0, 0.2351], ["O", "6c", 0, 0, 0.1547], ["O", "18h", 0.1508, 0.8492, 0.2619]], "relaxed_in": "r²SCAN", "starting_structure": "a calculated one from the Alexandria database"}, "ground_state": {"method": "r²SCAN", "program": "dft", "energy_above_hull_meV_per_atom": 26, "magnetic_order": "none"}, "notes_on_the_results": {"notes": ["Every transition is moved up by 1.09 eV, which makes the least direct gap 6.09 eV, as in HSE06. The band gap in HSE06 is 5.97 eV, and without phonons nothing is absorbed between the two.", "The transition across r²SCAN's least direct gap, at a point near k = (0.25, 0, 1.1), is weak: its Kane energy 2|p|²/m is 0.32 eV, as a mean over polarisations (0.48 across c and 0.00 along c). The first transition at that point whose mean Kane energy is 1 eV or more lies 0.09 eV higher. But absorption is strong just above that gap, so the transition across the least direct gap doesn't describe the edge.", "Up to 13 eV, the mean ε₂, smoothed by 0.1 eV, has peaks of 7.7 at 6.4 eV, 4.7 at 8.6 eV, 5.4 at 10.5 eV and 4.9 at 11.9 eV.", "The remaining notes are on the crystal's structure and ground state.", "The crystal's relaxation began in space group C2/m with 12 atoms in the primitive cell, and ended within 0.03 Å of the higher symmetry of space group R-3m."]}, "run_times": {"this_property": ["HSE06 single point with band energies (12 atoms, 3×3×3 k-mesh, bands at 8 k-points): 24 s on 16 vCPUs (Intel Xeon).", "r²SCAN single point with independent-particle optics (12 atoms, 72 k-points, 36-point k-mesh for the optics, 105 bands, k·p interpolation between the k-points): 59 s on 4 vCPUs (Intel Xeon).", "r²SCAN single point with independent-particle optics (12 atoms, 72 k-points, 1 k-point for the optics, 38 empty bands): 25 s on 4 vCPUs (Intel Xeon).", "Together these used 12 vCPU-minutes."]}}